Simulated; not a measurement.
{"material": "Zr₃Ga₂ on AlP(110)", "family": "metallic compounds on III–V and II–VI semiconductors", "design": {"semiconductor": "AlP", "face": "(110)", "contact": "Zr3Ga2"}, "name": "Zr₃Ga₂ on AlP(110)", "semiconductor": "AlP", "semiconductor_face": "(110)", "contact": "Zr3Ga2", "contact_structure": "relaxed from COD 1522710", "contact_space_group": "P4/mbm", "spin": "none, so any magnetic order is left out", "terminating_element": null, "segregated_element": null, "method": "Periodic cells of alternating semiconductor and contact, each with two interfaces and its own orientation of the contact, which takes the strain. The learned potential PET-MAD chose each cell's endings and arrangement. Our DFT code then relaxed all but the semiconductor's middle in r²SCAN (PAW, 480 eV). A barrier joins r²SCAN's Fermi level to the bulk's HSE06 band edges through the electrostatic potential in that middle, with spin–orbit coupling in the valence edge. It and the interface energy are means of the cell's two interfaces. The interface energy is against the bulk semiconductor and the strained contact, whose strain energy is the learned potential's, at the chemical potentials given, which are in the middle of any range that is left free, and against the pure element for any added atoms. That with no reservoir has each cell at the potentials that favour it least, of those that the two crystals allow. A relaxation has settled once its forces are under 0.12 eV/Å and the next step promises under 0.03 eV, or once they are under 0.35 eV/Å and two steps have gained under 0.03 eV.", "check_against_measurements": {"summary": "This method failed its comparison with measurements on such contacts. Against 47 published barriers of cleanly laid contacts on III–V crystals, nearly all pure metals and two on an antimony-covered face, it was 0.30 eV off (root mean square), and 0.19 eV too low on average. The difference between two contacts on one crystal was 0.22 eV off, which is worse than the 0.17 eV of predicting none, though the difference between two semiconductors under one metal did beat that. These compounds, the ordered alloys and interface energies are unchecked. So these values are this method's, and aren't known to be a real contact's.", "properties": {}}, "notes": ["every interface is clean and at 0 K; the search lets the outer 3 to 4 Å of each crystal mix, which for a reactive metal can take up most or all of the contact, as that may be only 11 Å thick", "the search is short and can miss the lowest arrangement, and the barriers have no image lowering or band bending", "the k-mesh is shifted to leave out the zone's centre, so states at a band's very edge aren't sampled; a negative barrier means that the Fermi level lies in the band, and its size is rough", "VASP supplied the band edges' small steps from the k-mesh to the true extrema, and the spin–orbit shift"], "caution": "Some of these results are doubtful; see the notes after them.", "electron_barrier_eV": 0.67, "hole_barrier_eV": 1.59, "hse06_band_gap_eV": 2.26, "interface_energy_J_per_m2": -0.0, "interface_energy_with_no_reservoir_J_per_m2": 0.86, "values_are": "means over the cells", "cells_without_a_result": 0, "barrier_standard_error_eV": 0.14, "barrier_standard_error_is": "from the 0.14 eV by which such a contact's cells usually scatter", "chemical_potentials_against_the_elements_eV": {"Al": -0.75, "P": -0.75, "Zr": -0.52, "Ga": -0.78}, "cells": [{"contact_face": "(100)", "contact_strains_percent": [5.6, -1.6], "area_angstrom2": 84.7, "formula": "Al46Ga23P53Zr42", "electron_barrier_eV": 0.67, "hole_barrier_eV": 1.59, "interface_energy_J_per_m2": -0.0, "rough_electron_barriers_at_the_semiconductors_upper_and_lower_faces_from_the_field_in_its_middle_eV": [0.76, 0.58], "k_mesh": [4, 2, 1], "largest_force_eV_per_angstrom": 0.076, "relaxation_settled": true, "thickest_mixed_layer_angstrom": 1.7, "contact_atoms": 65, "contact_atoms_over_3.6_angstrom_from_the_semiconductors": 39, "structure_from_the_learned_potential": {"lattice_angstrom": [[7.738, 0.0, 0.0], [0.0, 10.944, 0.0], [-0.272, 1.319, 39.58]], "species": ["Ga", "Ga", "Ga", "Zr", "Zr", "Zr", "Ga", "P", "Ga", "Zr", "Zr", "Zr", "Zr", "P", "Zr", "Zr", "P", "Al", "P", "P", "Al", "P", "P", "P", "Al", "Al", "Al", "Al", "Al", "Al", "Al", "P", "P", "P", "P", "Al", "P", "Al", "P", "Al", "P", "Al", "P", "Al", "P", "Al", "P", "Al", "P", "Al", "P", "Al", "P", "Al", "P", "Al", "P", "Al", "P", "Al", "P", "Al", "P", "Al", "P", "Al", "P", "Al", "P", "Al", "P", "Al", "P", "Al", "P", "Al", "P", "Al", "P", "Al", "P", "Al", "P", "Al", "P", "Al", "P", "Al", "P", "Al", "P", "P", "P", "P", "Al", "Al", "Al", "Al", "P", "Al", "P", "Al", "Al", "P", "P", "Al", "P", "Al", "P", "P", "P", "P", "Zr", "Zr", "Zr", "P", "Zr", "Zr", "Zr", "Ga", "Ga", "Ga", "Zr", "Zr", "Zr", "Ga", "Ga", "Ga", "Zr", "Zr", "Zr", "Zr", "Zr", "Zr", "Ga", "Ga", "Ga", "Zr", "Zr", "Zr", "Ga", "Ga", "Ga", "Zr", "Zr", "Zr", "Zr", "Zr", "Zr", "Ga", "Ga", "Ga", "Zr", "Zr", "Zr", "Ga", "Ga", "Ga", "Zr", "Zr", "Zr", "Zr", "Zr", "Zr"], "cartesian_positions_angstrom": [[6.441, 7.79, -15.002], [6.453, 4.158, -15.014], [6.481, 0.663, -14.851], [3.595, 4.204, -14.223], [3.575, 0.512, -14.013], [3.588, 7.988, -13.982], [0.744, 4.181, -13.602], [0.762, 7.783, -13.324], [0.745, 0.634, -13.211], [6.499, 9.586, -12.823], [6.213, 5.933, -12.727], [6.1, 2.53, -12.493], [2.162, 5.959, -12.022], [4.22, 10.11, -11.849], [2.23, 2.534, -11.869], [1.764, 9.479, -11.621], [4.227, 4.282, -11.644], [4.468, 7.794, -11.379], [0.147, 4.138, -11.326], [5.838, 1.494, -9.888], [7.523, 10.75, -9.884], [1.827, 1.146, -9.708], [2.002, 7.118, -9.701], [5.811, 6.916, -9.637], [3.946, 11.076, -9.602], [3.93, 5.484, -9.564], [0.092, 5.662, -9.532], [5.828, 2.728, -7.86], [1.894, 2.617, -7.798], [5.838, 8.252, -7.652], [1.944, 8.316, -7.659], [3.92, 9.615, -7.729], [7.721, 9.623, -7.734], [0.027, 4.114, -7.753], [3.825, 4.022, -7.747], [-0.015, 0.017, -5.788], [5.799, 6.8, -5.801], [0.013, 5.46, -5.79], [5.816, 1.415, -5.853], [3.892, 0.035, -5.782], [1.944, 6.839, -5.815], [3.857, 5.436, -5.812], [1.93, 1.361, -5.8], [1.935, 2.736, -3.869], [0.0, 9.576, -3.869], [1.935, 8.208, -3.869], [0.0, 4.104, -3.869], [5.804, 2.736, -3.869], [3.869, 9.576, -3.869], [5.804, 8.208, -3.869], [3.869, 4.104, -3.869], [3.869, 5.472, -1.935], [1.935, 1.368, -1.935], [3.869, 10.944, -1.935], [1.935, 6.84, -1.935], [0.0, 5.472, -1.935], [5.804, 1.368, -1.935], [0.0, 10.944, -1.935], [5.804, 6.84, -1.935], [5.804, 8.208, 0.0], [3.869, 4.104, 0.0], [5.804, 2.736, 0.0], [3.869, 9.576, 0.0], [1.935, 8.208, 0.0], [0.0, 4.104, 0.0], [1.935, 2.736, 0.0], [0.0, 9.576, 0.0], [0.0, 0.0, 1.935], [5.804, 6.84, 1.935], [0.0, 5.472, 1.935], [5.804, 1.368, 1.935], [3.869, 0.0, 1.935], [1.935, 6.84, 1.935], [3.869, 5.472, 1.935], [1.935, 1.368, 1.935], [1.935, 2.736, 3.869], [0.0, 9.576, 3.869], [1.935, 8.208, 3.869], [0.0, 4.104, 3.869], [5.804, 2.736, 3.869], [3.869, 9.576, 3.869], [5.804, 8.208, 3.869], [3.869, 4.104, 3.869], [3.867, 5.472, 5.792], [1.924, 1.312, 5.723], [3.885, 0.002, 5.791], [1.93, 6.854, 5.846], [-0.001, 5.462, 5.817], [5.804, 1.386, 5.845], [-0.029, -0.014, 5.813], [5.804, 6.832, 5.796], [3.861, 4.057, 7.71], [3.883, 9.613, 7.747], [7.696, 9.599, 7.783], [5.786, 8.214, 7.711], [1.922, 8.282, 7.762], [1.948, 2.682, 7.598], [5.799, 2.696, 7.832], [0.014, 4.052, 7.788], [3.735, 5.588, 9.507], [5.74, 6.832, 9.592], [0.032, 5.655, 9.586], [3.877, 10.93, 9.712], [1.916, 7.025, 9.724], [1.93, 1.32, 9.519], [0.005, 10.896, 9.782], [5.766, 1.443, 9.943], [1.422, 3.236, 10.781], [3.796, 9.305, 11.558], [3.536, 4.373, 11.511], [0.151, 9.299, 11.843], [0.177, 5.382, 12.041], [5.937, 7.523, 12.119], [5.997, 3.472, 12.154], [5.937, 11.028, 12.274], [0.337, 1.841, 12.37], [1.962, 7.384, 12.504], [1.989, 10.897, 13.097], [1.899, 3.683, 13.474], [4.293, 1.812, 13.749], [4.342, 5.547, 13.604], [4.421, 9.244, 13.857], [7.133, 5.551, 14.548], [7.239, 9.162, 14.541], [7.138, 1.858, 14.746], [2.341, 9.07, 15.325], [2.358, 5.721, 15.335], [2.387, 1.77, 15.497], [4.576, 3.726, 15.828], [4.765, 7.311, 15.811], [4.687, 10.999, 15.965], [0.861, 3.75, 16.819], [0.729, 7.338, 16.937], [0.788, 10.938, 16.908], [6.236, 5.461, 17.313], [6.246, 9.145, 17.306], [6.214, 1.96, 17.37], [3.289, 5.585, 18.162], [3.299, 9.089, 18.17], [3.285, 1.896, 18.22], [0.36, 5.482, 19.114], [0.338, 9.153, 19.112], [0.364, 1.922, 19.086], [5.776, 3.699, 19.58], [5.807, 7.342, 19.517], [5.827, 10.991, 19.472], [1.957, 3.68, 20.584], [1.93, 7.359, 20.549], [1.915, 10.99, 20.483], [4.2, 5.546, 20.93], [4.224, 9.216, 20.938], [4.224, 1.806, 20.953], [7.162, 5.513, 21.836], [7.161, 9.227, 21.867], [7.162, 1.827, 21.872], [2.338, 5.546, 22.707], [2.409, 9.261, 22.762], [2.392, 1.756, 22.757], [4.61, 3.661, 23.104], [4.626, 7.359, 23.134], [4.714, 11.024, 23.248], [0.862, 3.607, 24.095], [0.816, 7.458, 24.142], [0.74, 10.97, 24.283]]}, "structure_relaxed_in_r2scan": {"lattice_angstrom": [[7.738, 0.0, 0.0], [0.0, 10.944, 0.0], [-0.314, 1.318, 39.56]], "species": ["Ga", "Ga", "Ga", "Zr", "Zr", "Zr", "Ga", "P", "Ga", "Zr", "Zr", "Zr", "Zr", "P", "Zr", "Zr", "P", "Al", "P", "P", "Al", "P", "P", "P", "Al", "Al", "Al", "Al", "Al", "Al", "Al", "P", "P", "P", "P", "Al", "P", "Al", "P", "Al", "P", "Al", "P", "Al", "P", "Al", "P", "Al", "P", "Al", "P", "Al", "P", "Al", "P", "Al", "P", "Al", "P", "Al", "P", "Al", "P", "Al", "P", "Al", "P", "Al", "P", "Al", "P", "Al", "P", "Al", "P", "Al", "P", "Al", "P", "Al", "P", "Al", "P", "Al", "P", "Al", "P", "Al", "P", "Al", "P", "P", "P", "P", "Al", "Al", "Al", "Al", "P", "Al", "P", "Al", "Al", "P", "P", "Al", "P", "Al", "P", "P", "P", "P", "Zr", "Zr", "Zr", "P", "Zr", "Zr", "Zr", "Ga", "Ga", "Ga", "Zr", "Zr", "Zr", "Ga", "Ga", "Ga", "Zr", "Zr", "Zr", "Zr", "Zr", "Zr", "Ga", "Ga", "Ga", "Zr", "Zr", "Zr", "Ga", "Ga", "Ga", "Zr", "Zr", "Zr", "Zr", "Zr", "Zr", "Ga", "Ga", "Ga", "Zr", "Zr", "Zr", "Ga", "Ga", "Ga", "Zr", "Zr", "Zr", "Zr", "Zr", "Zr"], "cartesian_positions_angstrom": [[6.489, 7.784, -15.007], [6.484, 4.157, -15.034], [6.519, 0.673, -14.878], [3.628, 4.164, -14.202], [3.614, 0.564, -14.021], [3.597, 8.015, -13.964], [0.773, 4.149, -13.622], [0.773, 7.787, -13.379], [0.757, 0.668, -13.21], [6.518, 9.624, -12.858], [6.206, 5.895, -12.749], [6.106, 2.531, -12.518], [2.192, 5.948, -12.05], [4.201, 10.078, -11.915], [2.256, 2.535, -11.818], [1.735, 9.47, -11.667], [4.24, 4.278, -11.62], [4.47, 7.793, -11.368], [0.173, 4.135, -11.357], [5.821, 1.47, -9.899], [7.511, 10.736, -9.912], [1.838, 1.112, -9.683], [1.978, 7.103, -9.709], [5.776, 6.906, -9.614], [3.958, 11.015, -9.644], [3.893, 5.477, -9.554], [0.068, 5.652, -9.57], [5.823, 2.719, -7.876], [1.886, 2.625, -7.808], [5.827, 8.252, -7.646], [1.933, 8.314, -7.676], [3.91, 9.612, -7.726], [7.71, 9.62, -7.746], [0.015, 4.119, -7.763], [3.821, 4.022, -7.739], [-0.022, 0.01, -5.804], [5.793, 6.802, -5.791], [0.008, 5.459, -5.802], [5.81, 1.416, -5.852], [3.885, 0.036, -5.792], [1.937, 6.845, -5.815], [3.851, 5.44, -5.817], [1.921, 1.366, -5.802], [1.935, 2.736, -3.869], [0.0, 9.576, -3.869], [1.935, 8.208, -3.869], [0.0, 4.104, -3.869], [5.804, 2.736, -3.869], [3.869, 9.576, -3.869], [5.804, 8.208, -3.869], [3.869, 4.104, -3.869], [3.869, 5.472, -1.935], [1.935, 1.368, -1.935], [3.869, 10.944, -1.935], [1.935, 6.84, -1.935], [0.0, 5.472, -1.935], [5.804, 1.368, -1.935], [0.0, 10.944, -1.935], [5.804, 6.84, -1.935], [5.804, 8.208, 0.0], [3.869, 4.104, 0.0], [5.804, 2.736, 0.0], [3.869, 9.576, 0.0], [1.935, 8.208, 0.0], [0.0, 4.104, 0.0], [1.935, 2.736, 0.0], [0.0, 9.576, 0.0], [0.0, 0.0, 1.935], [5.804, 6.84, 1.935], [0.0, 5.472, 1.935], [5.804, 1.368, 1.935], [3.869, 0.0, 1.935], [1.935, 6.84, 1.935], [3.869, 5.472, 1.935], [1.935, 1.368, 1.935], [1.935, 2.736, 3.869], [0.0, 9.576, 3.869], [1.935, 8.208, 3.869], [0.0, 4.104, 3.869], [5.804, 2.736, 3.869], [3.869, 9.576, 3.869], [5.804, 8.208, 3.869], [3.869, 4.104, 3.869], [3.868, 5.474, 5.805], [1.926, 1.31, 5.718], [3.886, -0.005, 5.807], [1.929, 6.863, 5.843], [-0.004, 5.474, 5.813], [5.802, 1.381, 5.837], [-0.029, -0.017, 5.825], [5.801, 6.847, 5.805], [3.862, 4.06, 7.715], [3.874, 9.614, 7.766], [7.692, 9.604, 7.803], [5.783, 8.212, 7.749], [1.916, 8.267, 7.792], [1.941, 2.687, 7.591], [5.807, 2.697, 7.822], [0.009, 4.06, 7.742], [3.762, 5.58, 9.53], [5.784, 6.792, 9.614], [0.054, 5.566, 9.621], [3.873, 10.944, 9.739], [1.921, 6.984, 9.737], [1.921, 1.322, 9.503], [-0.011, 10.935, 9.783], [5.755, 1.469, 9.947], [1.391, 3.25, 10.76], [3.835, 9.339, 11.568], [3.568, 4.357, 11.517], [0.169, 9.29, 11.892], [0.195, 5.455, 12.143], [5.991, 7.514, 12.154], [6.004, 3.452, 12.154], [5.99, 11.05, 12.295], [0.381, 1.853, 12.374], [1.93, 7.424, 12.505], [2.033, 10.924, 13.126], [1.951, 3.67, 13.468], [4.286, 1.814, 13.744], [4.359, 5.516, 13.604], [4.429, 9.264, 13.878], [7.127, 5.489, 14.599], [7.242, 9.224, 14.567], [7.15, 1.846, 14.73], [2.349, 9.111, 15.356], [2.348, 5.678, 15.35], [2.381, 1.776, 15.507], [4.599, 3.724, 15.852], [4.772, 7.305, 15.812], [4.683, 11.014, 15.988], [0.873, 3.741, 16.864], [0.74, 7.352, 16.923], [0.811, 10.945, 16.948], [6.243, 5.485, 17.323], [6.245, 9.146, 17.311], [6.233, 1.944, 17.371], [3.297, 5.605, 18.132], [3.306, 9.066, 18.167], [3.296, 1.908, 18.212], [0.381, 5.513, 19.109], [0.337, 9.145, 19.113], [0.365, 1.914, 19.105], [5.796, 3.715, 19.569], [5.818, 7.33, 19.514], [5.838, 10.992, 19.481], [1.965, 3.678, 20.564], [1.941, 7.389, 20.546], [1.929, 10.981, 20.472], [4.203, 5.545, 20.911], [4.242, 9.204, 20.944], [4.226, 1.819, 20.934], [7.158, 5.508, 21.812], [7.17, 9.244, 21.854], [7.16, 1.814, 21.866], [2.342, 5.558, 22.686], [2.402, 9.26, 22.755], [2.388, 1.762, 22.735], [4.596, 3.675, 23.078], [4.628, 7.342, 23.114], [4.722, 11.038, 23.226], [0.854, 3.616, 24.043], [0.784, 7.439, 24.114], [0.713, 10.987, 24.251]]}}], "notes_on_the_results": {"notes": ["in cell 1 the two interfaces together are rich in the semiconductor's anions, as the search could choose among a face's endings and add atoms; a real contact with fewer to draw on could have another barrier", "in its cell the two crystals have mixed, so the interface isn't abrupt: the barrier there is that of the mixed layer found, and not of the contact's own crystal and face, and the interface energy includes the heat of that reaction, as far as this thin cell and short search let it go", "the search could add or remove atoms at the chemical potentials given, as if from a reservoir, and the interface energy includes what that gained; had the two crystals been their only source, with pure elements left over, the same cells would give 0.86 J/m², or less if those elements reacted in turn"]}, "run_times": ["structure search with the learned potential PET-MAD, 2 runs (147 to 164 atoms): 810 to 1,003 s each on 16 vCPUs (AMD EPYC).", "r²SCAN relaxation in our DFT code (164 atoms): 268 s on 16 vCPUs (AMD EPYC).", "r²SCAN single point in our DFT code (164 atoms): 737 s on 16 vCPUs (Intel Xeon)."]}